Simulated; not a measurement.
{"formula": "LaMg2Cu9", "space_group": "P6_3/mmc", "property": "relaxed structure and formation energy", "method": {"name": "r²SCAN", "program": "dft", "known_error": "On alloys and other crystals with few anions or none in our tests, it missed measured formation enthalpies by 0.05 eV per atom and volumes by 1.5% on average. Its competing phases and elements may have used one too. Put on one zero, their energies agreed within 0.13 meV per atom in nine of ten, but about one magnetic run in fifty ended in another state."}, "notes": ["A learned potential took the relaxation's first steps, and DFT finished it. No distortion of lower symmetry was looked for, except any that an order of spins or orbitals brings, so the crystal may be unstable against one.", "The hull is built from a list of measured and predicted phases of these elements, in the same method. Most of those were relaxed by a learned potential and then loosely by DFT, which in a few left the potential's cell as it was.", "In our tests the cohesive energies of 22 transition metals missed by 0.4 eV per atom on average, and a compound carries its elements' errors in proportion.", "The states at the Fermi level are averaged over about 0.1 eV.", "A label such as Cu1 counts that element's sites, in the structure's order.", "The formation energy is relative to double hcp La, hcp Mg and fcc Cu.", "Our list of phases has no other structure of this formula, so none was compared."], "structure": {"cell": {"a": 5.039, "c": 16.077}, "sites": [["La", "2c", "1/3", "2/3", 0.25], ["Mg", "4f", "1/3", "2/3", 0.0297], ["Cu", "2a", 0, 0, 0], ["Cu", "2b", 0, 0, 0.25], ["Cu", "2d", "1/3", "2/3", 0.75], ["Cu", "12k", 0.1677, 0.3354, 0.622]], "relaxed_in": "r²SCAN", "before_relaxation": {"source": "a calculated one from the Materials Project", "space_group": "P6_3/mmc", "cell": {"a": 5.038, "c": 16.041}, "sites": [["La", "2c", "1/3", "2/3", 0.25], ["Mg", "4f", "1/3", "2/3", 0.0298], ["Cu", "2a", 0, 0, 0], ["Cu", "2b", 0, 0, 0.25], ["Cu", "2d", "1/3", "2/3", 0.75], ["Cu", "12k", 0.1677, 0.3354, 0.622]]}}, "values": {"formation_energy_eV_per_atom": -0.149, "energy_above_hull_meV_per_atom": 0, "cohesive_energy_eV_per_atom": 3.68, "band_gap_eV": 0.0, "states_at_fermi_level_per_eV_per_atom": 0.38, "unenhanced_sommerfeld_coefficient_mJ_per_K2_per_mol_of_atoms": 0.91, "density_g_per_cm3": 7.14, "volume_Å3_per_atom": 14.73, "magnetic_order": "none", "dimensions_of_bonding": 3, "is_polar": false, "nearest_neighbours_Å": {"Cu–Cu": 2.45, "Mg–Cu": 2.83, "La–Cu": 2.91}, "neighbours": {"La": "18 Cu (6 at 2.91 and 12 at 3.25 Å) and 2 Mg at 3.54 Å", "Mg": "12 Cu (3 at 2.83, 6 at 2.92 and 3 at 2.95 Å), 3 Mg at 3.06 Å and 1 La at 3.54 Å", "Cu1": "6 Cu at 2.45 Å and 6 Mg at 2.95 Å [icosahedron]", "Cu2": "9 Cu (6 at 2.53 and 3 at 2.91 Å) and 3 La at 2.91 Å", "Cu3": "9 Cu (6 at 2.51 and 3 at 2.91 Å) and 3 La at 2.91 Å", "Cu4": "7 Cu at 2.45 to 2.54 Å, 3 Mg (1 at 2.83 and 2 at 2.92 Å) and 2 La at 3.25 Å [icosahedron]"}, "lowest_mixture_of_other_formulas": [{"formula": "LaMgCu5", "space_group": "Pnma", "share_of_atoms": 0.467, "formation_energy_eV_per_atom": -0.171, "structure_is_from": "Alexandria"}, {"formula": "MgCu2", "space_group": "Fd-3m", "share_of_atoms": 0.3, "formation_energy_eV_per_atom": -0.126, "structure_is_from": "the Materials Project"}, {"formula": "LaCu13", "space_group": "Fm-3c", "share_of_atoms": 0.233, "formation_energy_eV_per_atom": -0.077, "structure_is_from": "the Materials Project"}], "energy_above_that_mixture_meV_per_atom": -14}, "notes_on_the_results": {"notes": ["The relaxed crystal is itself among the listed phases, one from the Materials Project, and the Materials Project or the COD lists a sample in its space group.", "No lower state came from starting with parallel spins."]}, "run_times": {"relaxation_and_ground_state": ["r²SCAN single point, 2 runs (24 atoms): 17 s (147 k-points, light settings) and 31 s (50 k-points, spin-polarised) on 4 vCPUs (AMD EPYC).", "r²SCAN single point, 3 runs (24 atoms): from 13 s to 17 s (both of those: 147 k-points, spin-polarised, light settings) on 16 vCPUs (AMD EPYC), summing to 46 s.", "r²SCAN relaxation, 2 runs (24 atoms): 18 s (192 k-points, 5 steps) and 24 s (300 k-points, 4 steps) on 16 vCPUs (AMD EPYC).", "r²SCAN single point with band energies (24 atoms, 192 k-points, bands at 78 k-points): 25 s on 16 vCPUs (AMD EPYC).", "Together these used 33 vCPU-minutes."]}}